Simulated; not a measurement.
{"film": "amorphous La₂Si₂O₇", "guest": "Cs", "method": "Plane-wave PAW DFT in our DFT code, at Γ, in fixed periodic cells with one added atom of the guest. Many starts were proposed by a learned potential, and r²SCAN found every structure here, with a cutoff of 330 eV, coarse grids and a held total spin. Energies are single points at those structures, with a free spin and the program's search for lower electronic states, in r²SCAN, r²SCAN+rVV10 and PBEsol at 570 eV, and in HSE06 and DD-PBE0 at 510 eV. (The cutoffs are smooth, and the program's warnings quote their upper ends, 10% higher.) Another method may prefer another site, spin or path than r²SCAN's. DD-PBE0 is PBE0 with 1/ε∞ of exact exchange, here 0.31. A full shell with a wide gap was tested for a magnetic state only in r²SCAN. There is no spin–orbit coupling, and no thermal or zero-point term. A cell's highest filled and lowest empty Kohn–Sham levels are given where they lie at the guest, shifted for its images, which can put them outside the gap.", "cells": "The film is modelled by 6 periodic cells, with no surface, which were chosen from 8 for a low energy, a wide gap and few dangling bonds. First the learned potential PET-MAD-S 1.6 quenched them from the melt at a median rate of about 70 K/ps, with springs to keep hot anions from pairing. r²SCAN, in an earlier build of our DFT code, then aged each by keeping whichever of over 100 local disturbances lowered it, and r²SCAN+rVV10 relaxed it to zero stress. This record uses 2 of them.", "check_against_measurements": "We found no measured energy of solution or charge level to check these against. Ten ions' bonds in silica, two silicate glasses and As₂Se₃ were a mean of 3.7% from those in X-ray absorption, and mostly too long, which missed our mark of 3%. The measured ions have compensating charges nearby, which these lack, and six are in a glass of another composition.", "known_errors": "Cells scatter by a median 0.14 eV, and in 10 trials another seed's first search moved the stablest energy by a mean of 0.15 eV (each about 6% of a typical one), and at worst by 0.65 eV. In cells four times as large, 9 energies at charge +1 moved by a mean of 0.02 eV (about 1%), 16 at +2 by 0.10 eV (2%), and 10 at higher charges by 0.25 eV (5%), and at worst by 0.53 eV. About a tenth of charged sites have a potential that is centred away from the guest, and can be further off. VASP's r²SCAN, at the same structures, differed from 21 energies of solution by a mean of 0.04 eV (1.5%). A search twice as hard found a site over 0.1 eV lower for 16 of 81 charges, and ended that much higher for 3. Real films have rarer and deeper sites, and other defects, than a few small cells do, and their density may differ.", "film_alone": {"atoms_in_a_cell": {"La": 20, "O": 70, "Si": 20}, "density_g_per_cm3": 4.71, "r²SCAN_permittivity_at_Γ_as_a_median_of_three_cells": {"static": 13.55, "optical": 3.24}, "gap_at_Γ_eV": {"r²SCAN": 4.78, "r²SCAN+rVV10": 4.72, "PBEsol": 4.19, "HSE06": 6.01, "DD-PBE0": 7.32}}, "definitions": "An energy of solution is that of moving one atom from its own crystal (bcc Cs, relaxed in each semilocal method on a dense mesh), or from the vacuum, to the lowest site found in a cell. Any electrons go to or from the middle of that method's gap. A real contact sets another Fermi level, and each eV higher adds the charge × 1 eV, so a negative energy needn't mean that the metal dissolves. A charge is the whole cell's, and needn't be the guest's oxidation state. Its images are corrected by Kumagai and Oba's scheme. Charges from 0 to +1 were tried. A learned potential relaxed over 100 starts in a cell, in its voids and its bonds, and at each charge r²SCAN relaxed the lowest few and some others. The guest replaces no atom, so a slow reaction with the film could end lower. A charge has values only if r²SCAN leaves no loose electron, hole or spin in the film in at least half of the cells, though the film's own bonds may take up or give a pair of electrons. A level under 0 or over the gap lies in a band. Two of the film's atoms count as bonded up to 0.33 Å over their covalent radii's sum, unless both are Si, Ge, B or P and they share two or more N, O or C neighbours. A bond is listed as broken or made only if their distance also changes by over 0.5 Å, and a metal's contacts with metals, Si or Ge aren't listed.", "stablest_charge_at_mid-gap": {"r²SCAN": "+1", "r²SCAN+rVV10": "+1", "PBEsol": "+1", "HSE06": "+1", "DD-PBE0": "+1"}, "its_mean_energy_of_solution_eV": {"from_its_crystal": {"r²SCAN": -1.21, "r²SCAN+rVV10": -1.69, "PBEsol": -1.41}, "from_the_free_atom": {"r²SCAN": -1.88, "r²SCAN+rVV10": -2.46, "PBEsol": -2.18, "HSE06": -1.57, "DD-PBE0": -1.75}}, "references'_moments_μB": {"the_free_atom": 1.0}, "methods_agree_on": {"the_sign_from_its_crystal": true, "the_sign_from_the_free_atom": true}, "by_charge": {"+1": {"mean_from_its_crystal_eV": {"r²SCAN": -1.21, "r²SCAN+rVV10": -1.69, "PBEsol": -1.41}, "mean_from_the_free_atom_eV": {"r²SCAN": -1.88, "r²SCAN+rVV10": -2.46, "PBEsol": -2.18, "HSE06": -1.57, "DD-PBE0": -1.75}, "r²SCAN_lowest_sites": {"cell 1": {"from_its_crystal_eV": -1.43, "charge_correction_in_that_eV": 0.12, "film's_bonds_changed": {"broken": {"La–O": 39}, "made": {"La–O": 42}}, "neighbours_Å": "O 2.81, O 2.85, O 2.89, O 3.15, O 3.29, O 3.30, O 3.43", "guest's_Bader_charge_e": 0.89, "cell's_moment_μB": 0, "atoms_within_3.6_Å_of_the_guest_xyz": "O -0.09 2.06 1.91; O 0.91 -2.66 0.44; O -0.26 -0.71 -2.79; O 2.82 1.35 -0.35; O 0.39 2.64 -1.93; O -2.98 0.79 -1.16; O -2.52 -1.93 -1.29"}, "cell 2": {"from_its_crystal_eV": -0.99, "charge_correction_in_that_eV": 0.17, "film's_bonds_changed": {"broken": {"La–O": 2}, "made": {"La–O": 2}}, "neighbours_Å": "O 2.79, O 2.89, O 2.90, O 2.92, O 3.00, O 3.02, O 3.13, O 3.18, O 3.21, O 3.34", "guest's_Bader_charge_e": 0.84, "cell's_moment_μB": 0, "atoms_within_3.6_Å_of_the_guest_xyz": "O 0.21 -0.60 -2.71; O 0.85 1.46 2.35; O -2.34 0.39 -1.66; O 2.57 -1.34 0.36; O -0.53 -1.05 2.76; O -2.49 -1.71 0.06; O -1.42 2.44 1.37; O -0.57 2.27 -2.15; O 2.89 0.88 -1.07; Si 0.21 2.83 1.75; O 1.02 3.16 0.40; Si -3.26 -0.80 -1.02; Si -2.14 1.98 -2.04; Si 3.42 -0.62 -0.75; La 2.39 -0.32 2.65"}}}}, "charges_with_no_value": {"0": "In r²SCAN an electron lies in the film, away from the guest, in most or all of the cells."}, "run_times": ["the guest's starting places, by geometry alone, 2 runs: 8 to 11 s each on 4 vCPUs (AMD EPYC 9755).", "relaxations with a learned potential, and not DFT, 8 runs (111 atoms): 4 to 41 s each on one shared H100.", "relaxations at each charge, in r²SCAN at the searches' cutoff, in our DFT code, 2 runs (111 atoms): 43 to 48 s each on one H100.", "single points in r²SCAN, then r²SCAN+rVV10, then PBEsol, with the search for lower states, in our DFT code, 4 runs (110 to 111 atoms): 94 to 156 s each on 8 vCPUs (AMD EPYC, AMD EPYC 9755, Intel Xeon).", "single points in HSE06, then DD-PBE0, with the search for lower states, in our DFT code, 2 runs (110 atoms): 14 to 22 s each on one H200.", "relaxations at each charge, in r²SCAN at the searches' cutoff, in our DFT code: 2 s on 4 vCPUs (AMD EPYC 9755).", "single points in HSE06, then DD-PBE0, with the search for lower states, in our DFT code, 2 runs (111 atoms): 16 s each on one H100.", "relaxations of the film with the guest taken out, in r²SCAN at the searches' cutoff, in our DFT code, 2 runs (110 atoms): 107 to 123 s each on 4 vCPUs (AMD EPYC 9755).", "single points in r²SCAN, with the search for lower states, in our DFT code, 2 runs (110 atoms): 68 to 118 s each on 8 vCPUs (AMD EPYC 9755).", "the free atom in r²SCAN, in our DFT code (1 atoms): 30 s on 8 vCPUs (AMD EPYC).", "the free atom in r²SCAN+rVV10, in our DFT code (1 atoms): 37 s on 8 vCPUs (AMD EPYC).", "the free atom in PBEsol, in our DFT code (1 atoms): 22 s on 8 vCPUs (AMD EPYC).", "the free atom in HSE06, in our DFT code (1 atoms): 32 s on 8 vCPUs (AMD EPYC).", "the free atom in DD-PBE0, in our DFT code (1 atoms): 42 s on 8 vCPUs (AMD EPYC 9755).", "the guest's own crystal, relaxed in r²SCAN, in our DFT code (1 atoms): 26 s on 8 vCPUs (AMD EPYC).", "the guest's own crystal, relaxed in r²SCAN+rVV10, in our DFT code (1 atoms): 19 s on 8 vCPUs (AMD EPYC).", "the guest's own crystal, relaxed in PBEsol, in our DFT code (1 atoms): 12 s on 8 vCPUs (AMD EPYC)."]}